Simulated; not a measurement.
{"formula": "CsBrF", "space_group": "I4/mmm", "property": "orbital make-up of the electronic states", "method": {"name": "r²SCAN+rVV10, with Löwdin's projections of the states", "program": "our DFT code", "known_error": "In our tests on 61 crystals, our DFT code and VASP agreed within 0.05 eV on a centre and 1 point on a share nine times in ten, but another choice of orbitals often changes a share by 10 to 60% of itself, and typically moves a centre by 0.1 eV, or by 0.3 for an early metal's d and 0.7 for a metal's p."}, "notes": ["Our DFT code projects the states on free atoms' orbitals, made orthogonal by Löwdin's method, and our own script averages over energy, so counts and shares are approximate.", "A shell's centre is the mean energy of the middle 80% of its filled states, over all its element's atoms, and its marks are the means around their 10% and 90% points. Its count includes its share of the bonds, so a formally empty shell has one too.", "What a shell has below the lowest energy that is counted, as in the 2s bands of N, O and F, is left out, so its count can be short.", "Energies are from the valence-band top, and states are counted down to −12 eV, or −17 for Cs 5p. A shell may have gaps between its marks, so its centre is a mean and needn't be a level. Weight in a distant band can pull a mark far out, and the centre too.", "The shares of the highest filled and the lowest empty state are means over any states that are degenerate with them. Those within 0.3 eV can differ, since a flatter band nearby can outweigh that state.", "The rest of the states lies in shells that aren't named, such as most elements' outer s, or in no orbital, as between the atoms. Most metals' empty p shells aren't projected on, so their neighbours' counts and shares take in part of that weight.", "The empty d shell of Cs isn't projected on, so the other atoms' shares take in part of that weight.", "These states are calculated without spin–orbit coupling, which would split Br 4p and Cs 5p.", "The remaining notes are on the crystal's structure and ground state.", "The gap of a halide in r²SCAN+rVV10 is typically 25 to 35% too narrow, by our tests."], "structure": {"cell": {"a": 4.238, "c": 19.89}, "sites": [["Cs", "4e", 0, 0, 0.1697], ["Br", "4e", 0, 0, 0.44], ["F", "4e", 0, 0, 0.3158]], "relaxed_in": "r²SCAN+rVV10", "starting_structure": "a calculated one from the Materials Project"}, "values": {"filled_shells": {"Cs 5p": {"electrons_per_atom": 5.9, "centre_eV": -6.01, "lower_mark_eV": -6.4, "upper_mark_eV": -5.0}, "Br 4p": {"electrons_per_atom": 5.0, "centre_eV": -1.75, "lower_mark_eV": -4.2, "upper_mark_eV": -0.2}, "F 2p": {"electrons_per_atom": 5.8, "centre_eV": -1.5, "lower_mark_eV": -2.8, "upper_mark_eV": -0.9}}, "shares_within_0.3_eV_of_the_valence_band_top_percent": {"Br 4p": 92, "F 2p": 7, "the rest": 1}, "shares_within_0.3_eV_of_the_conduction_band_bottom_percent": {"Br 4p": 82, "F 2p": 11, "the rest": 7}, "shares_of_the_highest_filled_state_percent": {"Br 4p": 93, "F 2p": 6}, "shares_of_the_lowest_empty_state_percent": {"Br 4p": 74, "F 2p": 10, "the rest": 16}}, "ground_state": {"method": "r²SCAN+rVV10", "program": "our DFT code", "energy_above_hull_meV_per_atom": 0, "magnetic_order": "none"}, "notes_on_the_results": {"notes": ["The highest energy at which Cs 5p holds most of the states is −5.54 eV, and the next band begins 1.10 eV above that."]}, "run_times": {"this_property": ["Our DFT code, r²SCAN+rVV10 single point with density of states (6 atoms, 6×6×6 k-mesh, 14×14×14 k-mesh for the density of states): 9 s on 16 vCPUs (AMD EPYC)."]}}